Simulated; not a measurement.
{"formula": "PdGeTe", "space_group": "Pca2_1", "property": "plasma frequency and Fermi velocity", "method": {"name": "r²SCAN", "program": "The DFT code and BoltzTraP2 26.3.1", "known_error": "In our tests on 28 metals, its plasma frequencies missed the measured ones by 13% in the median and were mostly too high, most of all in the magnets Fe and FeSn, at 1.7 and 2.6 times the measured."}, "notes": ["BoltzTraP2 interpolated the bands from 360 irreducible k-points. The sums over the Fermi surface are at 300 K, without spin–orbit coupling. The plasma frequency is Drude's, unscreened. All electrons are taken to have one mean free path λ, which isn't calculated. Correlations that make electrons heavier are left out."], "caution": "The crystal's structure or ground state is in some doubt; see the notes after the results.", "values": {"plasma_frequency_eV": 1.65, "rms_fermi_velocity_1e5_m_per_s": 4.04, "resistivity_times_mean_free_path_1e-16_ohm_m2": 77.0, "lowest_plasma_frequency_eV": 1.54, "highest_plasma_frequency_eV": 1.8, "resistivity_times_mean_free_path_along_best_axis_1e-16_ohm_m2": 64.3, "resistivity_times_mean_free_path_along_worst_axis_1e-16_ohm_m2": 87.0}, "structure": {"cell": {"a": 6.318, "b": 6.366, "c": 6.313}, "sites": [["Pd", "4a", 0.0156, 0.2301, 0], ["Ge", "4a", 0.1242, 0.1185, 0.3694], ["Te", "4a", 0.1221, 0.6382, 0.1161]], "relaxed_in": "r²SCAN", "starting_structure": "a calculated one, made by putting other elements into a structure from the Materials Project or the Crystallography Open Database and relaxing it with the learned potential PET-OMat"}, "ground_state": {"method": "r²SCAN", "program": "dft", "energy_above_hull_meV_per_atom": 25, "magnetic_order": "none"}, "notes_on_the_results": {"notes": ["The plasma frequency is 1.80 eV along a, 1.61 along b and 1.54 along c, with a root mean square of 1.65. On their own k-mesh, these sums have 0.14 states per eV and atom at the Fermi level.", "The resistivity times λ is 64.3 × 10⁻¹⁶ Ω m² along a, 83.8 along b and 87.0 along c, with a harmonic mean of 77.0.", "The remaining notes are on the crystal's structure and ground state.", "The crystal lies 25 meV per atom above another structure of this formula, one built by analogy in space group Pbca."]}, "run_times": {"this_property": ["r²SCAN single point with band energies, 5 runs (12 atoms, 200 k-points): from 16 s (bands at 66 k-points) to 43 s (bands at 320 k-points) on 16 vCPUs (AMD EPYC), summing to 2.6 min.", "BoltzTraP2, band interpolation and Boltzmann transport, 3 runs (12 atoms, 6 bands): from 3 s (66 irreducible k-points) to 4 s (360 irreducible k-points) on 4 vCPUs (AMD EPYC), summing to 11 s.", "Together these used 42 vCPU-minutes."]}}